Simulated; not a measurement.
{"formula": "NaSmCoWO6", "space_group": "P2_1", "property": "lattice thermal conductivity", "of": {"temperature_K": 300}, "method": {"name": "the phonons' Boltzmann equation with three-phonon, four-phonon and isotope scattering but none by spins, and wave-like tunnelling between branches, on forces from r²SCAN+U", "program": "Our DFT code, phono3py 4.13 and FourPhonon 1.3, with our own scripts for the force constants", "known_error": "In our test of r²SCAN near 300 K on 44 crystals that are bonded in three dimensions, it lay typically 13% above single crystals' measured values and 50% above polycrystals', and one in ten was off by a factor of 2. None of those was a metal or a magnet, or held hydrogen."}, "notes": ["The crystal is taken as perfectly ordered, and any mixing of its elements on one kind of site, as in a solid solution, would usually lower the conductivity, and greatly if their masses differ widely.", "The conductivity is a mean over directions, for the perfect lattice as it is at 0 K, whether or not that survives to this temperature.", "The force constants were fitted to the forces in 70 randomly displaced supercells, with Born charges found by perturbation theory in our DFT code with PBEsol+U, on the crystal as relaxed in that, with a U of 3.32 eV on Co and 6.2 eV on W.", "The forces are those of the antiferromagnetic state that was calculated, at 0 K. Heat that the spins carry is left out, and so is their scattering of phonons. That scattering would lower the lattice's part, above all where the spins are disordered. In our test at 300 K, MnF₂, MnO and MnTe, and NiO and Fe₂O₃ with a U, came out at 0.7 to 1.4 times their measured conductivities, but Cr₂O₃ at 3.4 times.", "The strongest bonds set the cubic forces' share, which says little of a loosely held atom.", "The carriers' medians are weighted by the heat that each mode carries, and that of the free path needn't be the product of the other two. These medians follow whichever modes still carry the heat, so more scattering can raise them.", "Branches are counted from the lowest at each wavevector.", "The phonons' mesh has 315 wavevectors, and a listed mode's share of the heat is that of all its equivalent wavevectors together. The modes nearest Γ also stand for the longer waves that the mesh misses, so their shares, and those of the lowest frequencies, depend on the mesh.", "Tunnelling between branches is in the conductivity, and is left out of the shares of the heat and of the medians.", "The 4f levels of Sm, which scatter phonons and hold heat in a real crystal, are left out.", "The heat capacity and the diffusivity too are the vibrations' alone.", "Wavevectors q are in the reciprocal axes of the conventional cell.", "Our tests of these vibrations against measurement had no crystal with a partly filled 4f shell in the core.", "The values leave out spin–orbit coupling.", "The remaining notes are on the crystal's structure and ground state.", "Sm is calculated as trivalent, with its 4f electrons held in the core, so their moment and levels are left out. Its PAW file is pslibrary's, regenerated with an added f projector that was set by agreement with VASP.", "Sm's empty 4f level may really lie below the conduction band, and narrow the gap.", "The ground state's band edges weren't searched for again with spin–orbit coupling, so its gap with that may be too wide. VASP's runs for spin–orbit coupling didn't start from the ground state's filling of the orbitals, and with a U they may have ended in others.", "In our tests on oxides, the gap in r²SCAN with a U missed measured ones by 0.5 eV on average, and was about as often too wide as too narrow.", "With spin–orbit coupling a gap in r²SCAN+U is usually too narrow, so it needn't be nearer the real one than the gap without.", "The ground state's values with spin–orbit coupling are our DFT code's without it, plus the changes that VASP finds in r²SCAN+U, since our DFT code can't add it with our PAW files that hold 4f electrons in the core.", "r²SCAN+U can choose the wrong magnetic order, or give one to a crystal that really has none."], "caution": "Some of these results are doubtful; see the notes after them.", "structure": {"cell": {"a": 5.415, "b": 5.543, "c": 7.83, "beta": 90.3}, "sites": [["Na", "2a", 0.246, 0, 0.0007], ["Sm", "2a", 0.2627, 0.0906, 0.5001], ["Co", "2a", 0.2505, 0.5391, 0.7525], ["W", "2a", 0.2418, 0.535, 0.2328], ["O", "2a", 0.0448, 0.219, 0.7793], ["O", "2a", 0.0715, 0.2414, 0.2148], ["O", "2a", 0.1563, 0.508, 0.4936], ["O", "2a", 0.3302, 0.5652, 0.0107], ["O", "2a", 0.4446, 0.8082, 0.3092], ["O", "2a", 0.4725, 0.835, 0.6927]], "relaxed_in": "r²SCAN+U (U = 2.3 eV on Co and 3 eV on W)", "starting_structure": "a calculated one from the Open Quantum Materials Database"}, "values": {"conductivity_W_per_m_K": 3.7, "conductivity_by_axis_W_per_m_K": {"a": 3.9, "b": 3.8, "c": 3.3}, "isotopically_pure_conductivity_W_per_m_K": 3.7, "conductivity_in_100_nm_grains_W_per_m_K": 2.5, "conductivity_by_axis_within_one_100_nm_grain_W_per_m_K": {"a": 2.6, "b": 2.8, "c": 2.1}, "frequency_below_which_heat_is_carried_in_100_nm_grains_cm-1": {"50%": 60, "90%": 186}, "percent_of_heat_by_the_lowest_three_branches_in_100_nm_grains": 75, "lattice_thermal_diffusivity_mm2_per_s": 1.3, "isochoric_heat_capacity_MJ_per_m3_K": 2.78, "heat_carriers": {"median_free_path_nm": 42, "median_speed_km_per_s": 2.7, "median_lifetime_ps": 14, "percent_of_heat_capacity_that_carries_half_the_heat": 0.41}, "frequency_below_which_heat_is_carried_cm-1": {"50%": 50, "90%": 143}, "percent_of_heat_by_frequency_cm-1": {"0 to 50": 51, "50 to 75": 29, "75 to 100": 6, "100 to 125": 3, "125 to 150": 2, "150 to 175": 2, "175 to 200": 1, "200 to 225": 1, "225 to 250": 1, "over 250": 5}, "percent_of_heat_by_branch": {"1": 27, "2": 29, "3": 27, "4": 1, "5": 1, "6": 1, "7 to 60": 13}, "modes_that_carry_the_most_heat": [{"branch": 3, "at": "q = (1/9, 0, 0)", "equivalent_wavevectors": 2, "frequency_cm-1": 38, "speed_km_per_s": 5.4, "lifetime_ps": 40, "percent_of_heat": 5.8}, {"branch": 1, "at": "q = (0, 0, 1/5)", "equivalent_wavevectors": 2, "frequency_cm-1": 25, "speed_km_per_s": 2.8, "lifetime_ps": 77, "percent_of_heat": 4.2}, {"branch": 3, "at": "q = (0, 1/7, 0)", "equivalent_wavevectors": 2, "frequency_cm-1": 46, "speed_km_per_s": 5.0, "lifetime_ps": 19, "percent_of_heat": 3.4}, {"branch": 2, "at": "q = (1/9, 1/7, 0)", "equivalent_wavevectors": 4, "frequency_cm-1": 33, "speed_km_per_s": 2.9, "lifetime_ps": 34, "percent_of_heat": 3.2}, {"branch": 3, "at": "q = (0, 0, 1/5)", "equivalent_wavevectors": 2, "frequency_cm-1": 45, "speed_km_per_s": 5.1, "lifetime_ps": 18, "percent_of_heat": 3.1}, {"branch": 2, "at": "q = (0, 0, 1/5)", "equivalent_wavevectors": 2, "frequency_cm-1": 26, "speed_km_per_s": 2.8, "lifetime_ps": 52, "percent_of_heat": 2.8}, {"branch": 1, "at": "q = (1/9, 1/7, 0)", "equivalent_wavevectors": 4, "frequency_cm-1": 30, "speed_km_per_s": 2.6, "lifetime_ps": 36, "percent_of_heat": 2.6}, {"branch": 3, "at": "q = (1/9, 1/7, 0)", "equivalent_wavevectors": 4, "frequency_cm-1": 60, "speed_km_per_s": 5.0, "lifetime_ps": 9.4, "percent_of_heat": 2.6}], "heat_capacity_weighted_anharmonic_linewidth_percent_of_frequency": 2.7, "cubic_forces_at_classical_thermal_displacements_percent_of_harmonic": 16, "four_phonon_percent_of_heat_carrying_phonons_scattering": 4, "tunnelling_percent_of_conductivity": 11}, "ground_state": {"method": "r²SCAN+U", "program": "our DFT code", "energy_above_hull_meV_per_atom": 0, "magnetic_order_without_4f_moments": "antiferromagnetic"}, "notes_on_the_results": {"notes": ["Those differ slightly, which adds to the error of any difference between the runs, and can by itself fail a check.", "The conductivity would be 4% higher without four-phonon scattering, and unchanged in the relaxation-time approximation.", "Our own correction for the longest sound waves, which phono3py's mesh samples poorly, gives 18% of the conductivity.", "The grains' walls are taken to scatter every phonon. The conductivity in grains includes 0.42 W/(m K) of tunnelling, which was calculated again with the walls' scattering added to the modes' widths. The values by axis within one grain include tunnelling.", "Tunnelling isn't calculated again for the mean values without four-phonon scattering and with one isotope of each element, but is held at 0.42 W/(m K).", "By the fitted force constants, the lowest optical mode at Γ is 86 cm⁻¹, moving the atoms mostly along a, with 53% of its kinetic energy on W, 22% on Sm and 14% on O; and the lowest mode of the waves that double the cell, at q = (0, 0, 1/2), is 48 cm⁻¹, moving the atoms mostly along b, with 39% of its kinetic energy on Sm, 35% on W and 15% on O. A mode can be low because its atoms are heavy, so these shares needn't show which atom is held most loosely.", "A separate calculation of its harmonic spectrum, by frozen waves, found no imaginary mode at its own wavevectors."]}, "run_times": {"this_property": ["Drawing of randomly displaced supercells: 5 s on 4 vCPUs (Intel Xeon).", "Our DFT code, r²SCAN+U single point, 73 runs (spin-polarised): from 42 s (120 atoms, 3 k-points) to 30 min (200 atoms, 4 k-points) on 16 vCPUs, summing to 5.7 h.", "Our DFT code, r²SCAN+U single point, with its SCF unconverged (200 atoms, 2 k-points, spin-polarised): 52 min on 16 vCPUs (Intel Xeon).", "Our DFT code, r²SCAN+U single point (200 atoms, 2 k-points, spin-polarised): 68 min on 32 vCPUs (Intel Xeon).", "Our DFT code, PBEsol+U single point, 3 runs (40 atoms, spin-polarised): from 29 s to 5.5 min (both of those: 24 k-points) on 16 vCPUs, summing to 8.1 min.", "Our DFT code, PBEsol+U search for the lowest filling of the orbitals (40 atoms, 9 k-points, spin-polarised, light settings): 9.1 min on 4 vCPUs (AMD EPYC).", "Our DFT code, PBEsol+U relaxation (40 atoms, 24 k-points, spin-polarised, 7 steps): 4.2 min on 16 vCPUs (AMD EPYC).", "Our DFT code, PBEsol+U single point with band energies, 2 runs (40 atoms, 96 k-points, spin-polarised): 76 s (bands at 20 k-points) and 2.7 min (bands at 73 k-points) on 16 vCPUs (AMD EPYC).", "Our DFT code, PBEsol+U DFPT permittivity and Born charges with their ground state (40 atoms, 32 k-points, 128-point k-mesh for the field's response in a reduced basis, spin-polarised): 13 min on 32 vCPUs (Intel Xeon).", "phono3py and FourPhonon, phonon Boltzmann transport with three-phonon scattering and randomly sampled four-phonon processes, after a fit of force constants to given forces (20 atoms, 315 three-phonon q-points): 17 min on 16 vCPUs (AMD EPYC).", "Together these used 158 vCPU-hours."]}}